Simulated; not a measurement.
{"formula": "Nd2Mo2O7", "space_group": "I4_1/a", "property": "lattice thermal conductivity", "of": {"temperature_K": 300}, "method": {"name": "the phonons' Boltzmann equation with three-phonon, four-phonon and isotope scattering but none by spins, and wave-like tunnelling between branches, on forces from r²SCAN+U", "program": "Our DFT code, phono3py 4.13 and FourPhonon 1.3, with our own scripts for the force constants", "known_error": "Our test against measurement left out runs that failed such a check."}, "notes": ["The crystal is taken as perfectly ordered, and any mixing of its elements on one kind of site, as in a solid solution, would usually lower the conductivity, and greatly if their masses differ widely.", "The forces are those of the ferromagnetic state that was calculated, at 0 K. Heat that the spins carry is left out, and so is their scattering of phonons. That scattering would lower the lattice's part, above all where the spins are disordered. In our test at 300 K, MnF₂, MnO and MnTe, and NiO and Fe₂O₃ with a U, came out at 0.7 to 1.4 times their measured conductivities, but Cr₂O₃ at 3.4 times.", "Wavevectors q are in the reciprocal axes of the conventional cell.", "Our tests of these vibrations against measurement had no crystal with a partly filled 4f shell in the core.", "The remaining notes are on the crystal's structure and ground state.", "Nd is calculated as trivalent, with its 4f electrons held in the core, so their moment and levels are left out. Its PAW file is pslibrary's, regenerated with an added f projector that was set by agreement with VASP.", "The gap in r²SCAN+U may be too narrow, but a U on Mo or W can also open a gap in a crystal that is really a metal.", "r²SCAN+U can choose the wrong magnetic order, or give one to a crystal that really has none.", "With a U, an order of the d orbitals can distort a crystal far more than it really does."], "caution": "Some of these results are doubtful; see the notes after them.", "structure": {"origin_choice": 2, "cell": {"a": 7.445, "c": 10.508}, "sites": [["Nd", "8c", 0, 0, 0], ["Mo", "8d", 0, 0, 0.5], ["O", "4a", 0, 0.25, 0.125], ["O", "8e", 0, 0.25, 0.4189], ["O", "16f", 0.2063, 0.0412, 0.6318]], "relaxed_in": "r²SCAN+U (U = 2.7 eV on Mo)", "starting_structure": "a calculated one from the Materials Project"}, "values": {"conductivity_W_per_m_K": null}, "ground_state": {"method": "r²SCAN+U", "program": "our DFT code", "energy_above_hull_meV_per_atom": 0, "magnetic_order_without_4f_moments": "ferromagnetic"}, "notes_on_the_results": {"notes": ["The conductivity isn't settled, since the fitted force constants miss the cubic forces by 33.8%, where the limit is 25%. That is a failure of the fit, which in a magnet or a metal can come of the electrons changing their state as the atoms move.", "The solution itself came to 2.34 W/(m K), as a mean over directions. That and the figures below may be far off, and count as no values. The force constants were fitted to the forces in 64 randomly displaced supercells, with Born charges found by perturbation theory in our DFT code with PBEsol+U, on the crystal as relaxed in that, with a U of 4.38 eV on Mo.", "By direction, the solution came to 2.45 W/(m K) in the plane of a and b, and 2.10 along c.", "The heat capacity is 2.50 MJ/(m³ K). In displacements as large as classical thermal motion's, the cubic forces are 15% of the harmonic ones. The strongest bonds set that figure, which says little of a loosely held atom. Over all the modes, most of which carry little heat, the phonons' widths are on average 4.6% of their frequencies. Four-phonon collisions make 13% of the scattering of those that carry the heat.", "Half of the heat is carried by phonons below 59 cm⁻¹, and nine tenths below 222, in a spectrum that reaches 682. Half is carried by free paths of over 23 nm, in modes that hold 0.29% of the heat capacity. Half is carried by phonons that are faster than 3.0 km/s, and half by those that live longer than 6.1 ps. These medians follow whichever modes still carry the heat, so more scattering can raise them.", "By frequency, in steps of 50 cm⁻¹ from zero, the shares of the heat are 47, 27, 7, 8, 3, 3 and 1%, with 5% above 350. By branch, counted from the lowest at each wavevector, the first 6 carry 29, 20, 3, 1, 6 and 10%, and the other 60 together 31%.", "These are the 8 modes with the largest shares of the heat on this mesh of 250 wavevectors, each with its number of equivalent wavevectors, its frequency, speed and lifetime, and their joint share: branch 1 at q = (1/5, 0, 0), ×4, 30 cm⁻¹, 3.2 km/s, 57 ps, 15.3%; branch 2 at q = (1/5, 0, 1/5), ×8, 38 cm⁻¹, 3.0 km/s, 19 ps, 7.4%; branch 1 at q = (1/5, 0, 1/5), ×8, 36 cm⁻¹, 2.9 km/s, 14 ps, 5.2%; branch 6 at q = (1/5, 1/5, 0), ×4, 81 cm⁻¹, 5.5 km/s, 7.6 ps, 4.9%; branch 5 at q = (1/5, 0, 0), ×4, 59 cm⁻¹, 5.8 km/s, 4.9 ps, 4.5%; branch 2 at q = (0, 0, 1/5), ×2, 23 cm⁻¹, 3.5 km/s, 39 ps, 3.9%; branch 1 at q = (0, 0, 1/5), ×2, 23 cm⁻¹, 3.5 km/s, 39 ps, 3.9%; branch 2 at q = (1/5, 0, 0), ×4, 31 cm⁻¹, 3.3 km/s, 9.8 ps, 3.0%. The modes nearest Γ also stand for the longer waves that the mesh misses, so their shares, and those of the lowest frequencies, depend on the mesh.", "It would be 29% higher without four-phonon scattering, the same with one isotope of each element, and the same by relaxation times. The rise without four-phonon scattering is more than those collisions' share suggests, partly since it rests on modes with little other scattering, which are sampled coarsely. Tunnelling between modes gives 25% of it, or 0.59 W/(m K), which is left out of the shares of the heat above. Our own correction for the longest sound waves, which phono3py's mesh samples poorly, gives 16% of the conductivity. In grains of 100 nm, whose walls scatter every phonon, it is 1.83 W/(m K), or 78% as much. That includes 0.59 W/(m K) of tunnelling, which was calculated again with the walls' scattering added to the modes' widths. Of the heat in those grains, tunnelling aside, half is carried below 80 cm⁻¹ and nine tenths below 276, and the lowest three branches carry 39%. With tunnelling, the conductivity within such a grain is 1.90 W/(m K) along a, 1.90 along b and 1.68 along c. Tunnelling isn't calculated again for the mean values without four-phonon scattering and with one isotope of each element, but is held at 0.59 W/(m K).", "By the fitted force constants, the lowest optical mode at Γ is 50 cm⁻¹, with 98% of its kinetic energy on Nd; and the lowest mode of the waves that double the cell, at q = (1/2, 0, 1/2), is 54 cm⁻¹, with 99% of its kinetic energy on Nd. A mode can be low because its atoms are heavy, so these shares needn't show which atom is held most loosely.", "At 300 K its phonons are strongly damped. Heat then also shifts their frequencies, which is left out, and can change the value by a third or more. The 4f levels of Nd, which scatter phonons and hold heat in a real crystal, are left out.", "A separate calculation of its harmonic spectrum, by frozen waves, found no imaginary mode at its own wavevectors.", "The remaining notes are on the crystal's structure and ground state.", "The crystal's relaxation began in space group Fd-3m with 22 atoms in the primitive cell, and didn't keep that symmetry.", "The gap depends on the magnetic order: on the k-points of the final runs in r²SCAN+U, an order with opposed spins at +15.4 meV per Mo has a gap about 0.3 eV wider than the given order's."]}, "run_times": {"this_property": ["Drawing of randomly displaced supercells: 2 s on 4 vCPUs (AMD EPYC).", "Our DFT code, r²SCAN+U single point, 68 runs (spin-polarised): from 31 s (66 atoms, 9 k-points) to 6.5 min (110 atoms, 6 k-points) on 16 vCPUs, summing to 2.2 h.", "Our DFT code, PBEsol+U single point, 5 runs (22 atoms, spin-polarised): from 10 s (16 k-points, light settings) to 58 s (128 k-points) on 4 vCPUs (AMD EPYC), summing to 2.0 min.", "Our DFT code, PBEsol+U search for the lowest filling of the orbitals, 2 runs (22 atoms, 2×2×2 k-mesh, spin-polarised, light settings): 8 to 86 s each on 4 vCPUs (AMD EPYC).", "Our DFT code, PBEsol+U relaxation, 2 runs (22 atoms, spin-polarised): 31 s (5×5×5 k-mesh, 2 steps) and 59 s (4×4×4 k-mesh, 7 steps) on 16 vCPUs (AMD EPYC).", "Our DFT code, PBEsol+U single point with band energies, 3 runs (22 atoms, 5×5×5 k-mesh, spin-polarised): from 17 s (bands at 30 k-points) to 27 s (bands at 75 k-points) on 16 vCPUs (AMD EPYC), summing to 62 s.", "Our DFT code, PBEsol+U DFPT permittivity and Born charges with their ground state (22 atoms, 75 k-points, 144-point k-mesh for the field's response in a reduced basis, spin-polarised): 5.8 min on 16 vCPUs (AMD EPYC).", "phono3py and FourPhonon, phonon Boltzmann transport with three-phonon scattering and randomly sampled four-phonon processes, after a fit of force constants to given forces (22 atoms, 250 three-phonon q-points): 5.3 min on 16 vCPUs (AMD EPYC).", "Together these used 39 vCPU-hours."]}}